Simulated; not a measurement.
{"formula": "C6H8BrNO", "space_group": "P2_1/c", "property": "refractive index and optical absorption", "method": {"name": "r²SCAN+rVV10 by independent particles, moved to HSE06's gap, without excitons, local fields, phonons or spin–orbit coupling", "program": "dft", "known_error": "In our tests on three crystals of molecules or rare-gas atoms the refractive index was 6 to 9% too high, partly because their relaxed cells are denser than the measured ones."}, "notes": ["Local fields, which are strong in a molecule or a molecular ion, would lower the index most along its bonds, and can halve the birefringence, though they hardly changed a carbonate's.", "The onsets rest on HSE06's gap, which is too narrow in such crystals, and leave out excitons, which lower a real edge and so take back much of that error, or reverse it. In our two tests, that gap lay 0.3 and 0.4 eV above the measured edge of absorption.", "Coordinates of k are in the reciprocal axes of the conventional cell.", "The remaining notes are on the crystal's structure and ground state.", "In a crystal of molecules, the gap in r²SCAN+rVV10 was typically 35 to 45% narrower than by G₀W₀ in our tests."], "structure": {"cell": {"a": 7.408, "b": 6.158, "c": 16.823, "beta": 111.46}, "sites": [["C", "4e", 0.1725, 0.1152, 0.2106], ["C", "4e", 0.1715, 0.1114, 0.2931], ["C", "4e", 0.2451, 0.2019, 0.6847], ["C", "4e", 0.2413, 0.2135, 0.8477], ["C", "4e", 0.3159, 0.0243, 0.7374], ["C", "4e", 0.3122, 0.0311, 0.8196], ["H", "4e", 0.119, 0.5204, 0.6674], ["H", "4e", 0.1171, 0.5304, 0.8152], ["H", "4e", 0.1237, 0.2291, 0.0564], ["H", "4e", 0.2406, 0.2162, 0.912], ["H", "4e", 0.2495, 0.0389, 0.5769], ["H", "4e", 0.3701, 0.2225, 0.0975], ["H", "4e", 0.3693, 0.6186, 0.2153], ["H", "4e", 0.3339, 0.6472, 0.4183], ["O", "4e", 0.3794, 0.646, 0.3699], ["N", "4e", 0.2477, 0.1974, 0.5985], ["Br", "4e", 0.2169, 0.7108, 0.5182]], "relaxed_in": "r²SCAN+rVV10", "starting_structure": "a measured one from the Crystallography Open Database"}, "values": {"refractive_index_at_long_wavelengths": 1.74, "electronic_permittivity": 3.02, "refractive_index_at_589_nm": 1.78, "refractive_index_at_589_nm_by_polarisation": {"perpendicular to the bc plane": 1.63, "along b": 1.83, "along c": 1.86}, "birefringence_at_long_wavelengths": 0.208, "birefringence_at_589_nm": 0.23, "abbe_number": 26, "onset_of_direct_absorption_at_1_per_μm_eV": 4.96, "onset_above_band_gap_eV": 0.2, "onset_of_direct_absorption_at_10_per_μm_eV": 5.01, "direct_absorption_at_589_nm_per_μm": 0, "efficiency_of_an_ideal_solar_cell_0.5_μm_thick_by_direct_absorption_percent": 0.0}, "ground_state": {"method": "r²SCAN+rVV10", "program": "dft", "energy_above_hull_meV_per_atom": 165, "magnetic_order": "none"}, "notes_on_the_results": {"notes": ["Every transition is moved up by 0.81 eV, which makes the least direct gap 4.96 eV, as in HSE06. The band gap in HSE06 is 4.77 eV, and without phonons nothing is absorbed between the two.", "The transition across r²SCAN+rVV10's least direct gap, at a point near k = (0.42, 0.33, 0.08), is weak: its Kane energy 2|p|²/m is 0.39 eV, as a mean over polarisations. The first transition at that point whose mean Kane energy is 1 eV or more lies 0.09 eV higher. But absorption is strong just above that gap, so the transition across the least direct gap doesn't describe the edge.", "The polarisations' onsets lie close together: their spread, from where one reaches 1 per μm to where all do, is 0.05 eV.", "Up to 12 eV, the mean ε₂, smoothed by 0.1 eV, has peaks of 3.8 at 5.8 eV and 2.4 at 10.2 eV."]}, "run_times": {"this_property": ["HSE06 single point with band energies (68 atoms, 8 k-points, bands at 6 k-points): 60 s on 32 vCPUs (Intel Xeon).", "r²SCAN+rVV10 single point with independent-particle optics (68 atoms, 24 k-points, 269 bands, k·p interpolation between the k-points): 35 s on 16 vCPUs (AMD EPYC).", "r²SCAN+rVV10 single point with independent-particle optics (68 atoms, 24 k-points, 1 k-point for the optics, 105 empty bands): 38 s on 16 vCPUs (Intel Xeon).", "Together these used 51 vCPU-minutes."]}}